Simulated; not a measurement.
{"series": "Core levels after a step on bare W(110): Ti(NMe₂)₄ loses one NMe₂ after another, the first as it arrives from the gas", "what_changes": "the number of ligands already lost", "about": "These values are gathered from the members' own records, and the series may have further members that aren't given here. A pair of members is compared in the methods that have both. The methods disagree on it if two put it in opposite orders, each by more than any stated margin, and it's otherwise too close to tell if one is within that margin. Signs are counted likewise. A percentage is null where the mean size is within the margin. Agreement between methods doesn't show that they're right.", "quantities": [{"quantity": "Ti 2p3/2 binding energy from the Fermi level, in eV", "methods_and_checks": ["Plane-wave PAW DFT in VASP 6.6.1, as the difference of total energies with and without a core hole, corrected on a surface for the hole's periodic images. Each functional takes the same structure, which r²SCAN+rVV10 in our DFT code relaxed, mostly from a learned potential's proposal. Each element's binding energies are tied to one measured line, so the functionals' agreement on their size shows little, and it's their changes between members that test them. The runs have a frozen core, and on our test molecules r²SCAN's 2p shifts of Al, Si, P and S were on average 6 to 7% larger than all-electron PySCF's, by up to 0.6 eV, and some metals' were off by as large a share or more. A small shift whose initial- and final-state parts nearly cancel can be off by a larger one. A member with unlike atoms of an element gives the sort that its note names. Unless the quantity names an element, that atom can be of another element from one member to the next, as the one that binds comes first. Outside metals each face has its own zero, its vacuum level, so a change of binding energy between faces includes that of their potentials, and spectra wouldn't show it as it stands. Members can differ in their site and coverage, and their own records have the known errors."], "members": [{"member": "0", "note": "2p3/2 of Ti in C6H18N3Ti, bonded to 3 N, and to 2 W of the surface; its own record has a doubt; its sort is unchecked against measurements. The runs have no spin, and for such a Ti cases with and without spin compare poorly.", "RPBE": 454.27, "PBEsol": 454.25}, {"member": "1", "note": "2p3/2 of Ti in C4H12N2Ti, bonded to 2 N, and to 3 W of the surface; its own record has a doubt; its sort is unchecked against measurements. The runs have no spin, and for such a Ti cases with and without spin compare poorly.", "RPBE": 454.04, "PBEsol": 454.03}]}, {"quantity": "N 1s binding energy from the Fermi level, in eV", "methods_and_checks": ["Plane-wave PAW DFT in VASP 6.6.1, as the difference of total energies with and without a core hole, corrected on a surface for the hole's periodic images. Each functional takes the same structure, which r²SCAN+rVV10 in our DFT code relaxed, mostly from a learned potential's proposal. Each element's binding energies are tied to one measured line, so the functionals' agreement on their size shows little, and it's their changes between members that test them. The runs have a frozen core, and on our test molecules r²SCAN's 2p shifts of Al, Si, P and S were on average 6 to 7% larger than all-electron PySCF's, by up to 0.6 eV, and some metals' were off by as large a share or more. A small shift whose initial- and final-state parts nearly cancel can be off by a larger one. A member with unlike atoms of an element gives the sort that its note names. Unless the quantity names an element, that atom can be of another element from one member to the next, as the one that binds comes first. Outside metals each face has its own zero, its vacuum level, so a change of binding energy between faces includes that of their potentials, and spectra wouldn't show it as it stands. Members can differ in their site and coverage, and their own records have the known errors."], "members": [{"member": "0", "note": "1s of N in C2H6N, bonded to 2 C, and to 2 W of the surface; its sort is unchecked against measurements", "r²SCAN": 398.61, "RPBE": 398.68, "PBEsol": 398.83}, {"member": "1", "note": "1s of N in C2H6N, bonded to 2 C, and to 2 W of the surface; its sort is unchecked against measurements", "r²SCAN": 398.55, "RPBE": 398.62, "PBEsol": 398.78}], "agreement": {"margin": 0.1, "all methods": {"on_each_member's_sign": {"agree": 2, "disagree": 0}, "on_each_pair's_order": {"agree": 0, "disagree": 0, "too_close_to_tell": 1}}, "RPBE against r²SCAN": {"on_each_member's_sign": {"agree": 2, "disagree": 0}, "on_each_pair's_order": {"agree": 0, "disagree": 0, "too_close_to_tell": 1}, "mean_difference": 0.07, "mean_absolute_difference_as_percent_of_the_mean_size": 0.0, "mean_absolute_difference_in_changes_between_members_as_percent_of_their_mean_size": null}, "PBEsol against r²SCAN": {"on_each_member's_sign": {"agree": 2, "disagree": 0}, "on_each_pair's_order": {"agree": 0, "disagree": 0, "too_close_to_tell": 1}, "mean_difference": 0.225, "mean_absolute_difference_as_percent_of_the_mean_size": 0.1, "mean_absolute_difference_in_changes_between_members_as_percent_of_their_mean_size": null}}}, {"quantity": "C 1s binding energy from the Fermi level, in eV", "methods_and_checks": ["Plane-wave PAW DFT in VASP 6.6.1, as the difference of total energies with and without a core hole, corrected on a surface for the hole's periodic images. Each functional takes the same structure, which r²SCAN+rVV10 in our DFT code relaxed, mostly from a learned potential's proposal. Each element's binding energies are tied to one measured line, so the functionals' agreement on their size shows little, and it's their changes between members that test them. The runs have a frozen core, and on our test molecules r²SCAN's 2p shifts of Al, Si, P and S were on average 6 to 7% larger than all-electron PySCF's, by up to 0.6 eV, and some metals' were off by as large a share or more. A small shift whose initial- and final-state parts nearly cancel can be off by a larger one. A member with unlike atoms of an element gives the sort that its note names. Unless the quantity names an element, that atom can be of another element from one member to the next, as the one that binds comes first. Outside metals each face has its own zero, its vacuum level, so a change of binding energy between faces includes that of their potentials, and spectra wouldn't show it as it stands. Members can differ in their site and coverage, and their own records have the known errors."], "members": [{"member": "0", "note": "1s of C in C2H6N, bonded to 3 H and N; its sort is unchecked against measurements", "r²SCAN": 285.33, "RPBE": 285.3, "PBEsol": 285.28}, {"member": "1", "note": "1s of C in C2H6N, bonded to 3 H and N; its sort is unchecked against measurements", "r²SCAN": 285.38, "RPBE": 285.36, "PBEsol": 285.33}], "agreement": {"margin": 0.1, "all methods": {"on_each_member's_sign": {"agree": 2, "disagree": 0}, "on_each_pair's_order": {"agree": 0, "disagree": 0, "too_close_to_tell": 1}}, "RPBE against r²SCAN": {"on_each_member's_sign": {"agree": 2, "disagree": 0}, "on_each_pair's_order": {"agree": 0, "disagree": 0, "too_close_to_tell": 1}, "mean_difference": -0.025, "mean_absolute_difference_as_percent_of_the_mean_size": 0.0, "mean_absolute_difference_in_changes_between_members_as_percent_of_their_mean_size": null}, "PBEsol against r²SCAN": {"on_each_member's_sign": {"agree": 2, "disagree": 0}, "on_each_pair's_order": {"agree": 0, "disagree": 0, "too_close_to_tell": 1}, "mean_difference": -0.05, "mean_absolute_difference_as_percent_of_the_mean_size": 0.0, "mean_absolute_difference_in_changes_between_members_as_percent_of_their_mean_size": null}}}, {"quantity": "shift from the substrate's own line, of a surface atom that the species has changed, in eV", "methods_and_checks": ["Plane-wave PAW DFT in VASP 6.6.1, as the difference of total energies with and without a core hole, corrected on a surface for the hole's periodic images. Each functional takes the same structure, which r²SCAN+rVV10 in our DFT code relaxed, mostly from a learned potential's proposal. Each element's binding energies are tied to one measured line, so the functionals' agreement on their size shows little, and it's their changes between members that test them. The runs have a frozen core, and on our test molecules r²SCAN's 2p shifts of Al, Si, P and S were on average 6 to 7% larger than all-electron PySCF's, by up to 0.6 eV, and some metals' were off by as large a share or more. A small shift whose initial- and final-state parts nearly cancel can be off by a larger one. A member with unlike atoms of an element gives the sort that its note names. Unless the quantity names an element, that atom can be of another element from one member to the next, as the one that binds comes first. Outside metals each face has its own zero, its vacuum level, so a change of binding energy between faces includes that of their potentials, and spectra wouldn't show it as it stands. Members can differ in their site and coverage, and their own records have the known errors."], "members": [{"member": "0", "note": "4f7/2 of surface W bonded to 10 W, and to N of the species; its sort is unchecked against measurements", "r²SCAN": -0.13, "RPBE": -0.13, "PBEsol": -0.12}, {"member": "1", "note": "4f7/2 of surface W bonded to 10 W, and to N of the species; its sort is unchecked against measurements", "r²SCAN": -0.17, "RPBE": -0.16, "PBEsol": -0.16}], "agreement": {"margin": 0.1, "all methods": {"on_each_member's_sign": {"agree": 2, "disagree": 0}, "on_each_pair's_order": {"agree": 0, "disagree": 0, "too_close_to_tell": 1}}, "RPBE against r²SCAN": {"on_each_member's_sign": {"agree": 2, "disagree": 0}, "on_each_pair's_order": {"agree": 0, "disagree": 0, "too_close_to_tell": 1}, "mean_difference": 0.005, "mean_absolute_difference_as_percent_of_the_mean_size": 3.3, "mean_absolute_difference_in_changes_between_members_as_percent_of_their_mean_size": null}, "PBEsol against r²SCAN": {"on_each_member's_sign": {"agree": 2, "disagree": 0}, "on_each_pair's_order": {"agree": 0, "disagree": 0, "too_close_to_tell": 1}, "mean_difference": 0.01, "mean_absolute_difference_as_percent_of_the_mean_size": 6.7, "mean_absolute_difference_in_changes_between_members_as_percent_of_their_mean_size": null}}}]}